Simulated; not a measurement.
{"formula": "YNi2Al3", "space_group": "P6/mmm", "property": "dilute substitutional solute", "of": {"solute": "Sr"}, "method": {"name": "r²SCAN supercell, relaxed in a fixed cell and corrected for its strain", "program": "dft", "known_error": "In pure non-magnetic metals, plain r²SCAN missed 22 measured heats of solution by 0.13 eV on average and up to 0.5, 32 changes of volume by 0.6 Å³ and up to 3.8, with transition metals' the worst, and 18 bindings with a vacancy by 0.07 eV and up to 0.2, and all three heats at saturation were 0.3 to 0.7 eV too high; no compound was checked."}, "notes": ["One atom of Sr took the place of one of Y or Al or Ni in a supercell of 54 atoms that repeats every 9.8 Å, and the atoms were relaxed in the fixed cell. Each of five unlike sites was calculated.", "An element's sites are numbered in the order in which the structure lists them."], "structure": {"cell": {"a": 8.975, "c": 4.047}, "sites": [["Y", "1a", 0, 0, 0], ["Y", "2d", "1/3", "2/3", 0.5], ["Ni", "6l", 0.1809, 0.3618, 0], ["Al", "3f", 0.5, 0, 0], ["Al", "6k", 0.2971, 0, 0.5]], "relaxed_in": "r²SCAN", "starting_structure": "a calculated one from the Materials Project"}, "values": {"replaces": "Y", "site": ["Y", "1a", 0, 0, 0], "heat_of_solution_from_its_element_eV": 0.54, "chemical_potential_of_the_replaced_atom_for_that_heat_from_its_element_eV": -0.92, "heat_of_solution_at_saturation_eV": 0.57, "change_of_volume_Å3_per_solute_atom": 5.4}, "ground_state": {"method": "r²SCAN", "program": "dft", "energy_above_hull_meV_per_atom": 0, "magnetic_order": "none"}, "notes_on_the_results": {"notes": ["Its heat of solution on Y1 is 0.54 eV, counted from fcc Sr (space group Fm-3m, ferromagnetic in r²SCAN, unlike the real metal; the moments lower that metal by about 8 meV per Sr atom). That is for the growth of the host that favours the solute most, with a chemical potential, counted from the element at 0 K, of −0.92 eV for Y, in equilibrium with solid Ni₂Al₃ from the Materials Project. The heat would be 0.65 eV on Y2, 3.41 eV on Al1, 3.59 eV on Al2 and 3.95 eV on Ni, in the growth that favours each. So those differences needn't be site preferences. The Sr prefers the site of Y1 to that of Al1 by 3.30 eV where the host is grown poorest in Y, the site of Y1 to that of Al1 by 2.37 eV where it is poorest in Al, and the site of Y1 to that of Al1 by 3.38 eV where it is poorest in Ni. At saturation the heat on Y1 is 0.57 eV, with chemical potentials, counted from the elements at 0 K, of 0.00 eV for Sr and −0.89 eV for Y, in equilibrium with solid NiAl from the Materials Project, solid Ni₃Al₄ from the Materials Project and solid Sr₈Al₇ from the Materials Project. The higher the heat at saturation, the less dissolves.", "With the Sr on Y1, relaxing moves the nearest atoms: 6 Ni by 0.08 Å outwards; 12 Al by 0.02 Å outwards. The Sr stays on the site, and as nearest neighbours has 6 Ni at 2.89 Å and 12 Al at 3.37 Å. By the cell's stress and the host's bulk modulus, each atom of Sr would swell the crystal by 5.4 Å³, or 34% of a mean atom's volume. This state has no moments, and no run started with one on the solute.", "On Y2 the Sr would change the volume by +7.1 Å³, and has 6 Ni at 3.15 Å and 12 Al at 3.20 to 3.33 Å. On Al1 it would change the volume by +21.5 Å³, and has 4 Ni at 2.68 Å and 4 Al at 2.93 Å. On Al2 it would change the volume by +19.6 Å³, and has 4 Ni at 2.65 Å and 4 Al at 2.88 to 2.91 Å. On Ni it would change the volume by +24.8 Å³, ends 1.12 Å off the site, and has 6 Al at 2.78 to 3.02 Å, 2 Y at 2.87 Å and 2 Ni at 3.12 Å.", "No site between the atoms was calculated. Each cell was relaxed again after the Sr had been pushed 0.3 Å off its place, so that no symmetry could hold it. That gained no more than 0.02 eV. A lower form may still have been missed. Zero-point motion and the entropy of vibrations are left out."]}, "run_times": {"this_property": ["Choice of a supercell: 3 s on 16 vCPUs (AMD EPYC).", "r²SCAN single point, 13 runs: from 43 s (54 atoms, 176 k-points) to 3.1 min (54 atoms, 3×3×3 k-mesh, spin-polarised) on 16 vCPUs (AMD EPYC), summing to 20 min.", "r²SCAN relaxation in a fixed cell, 15 runs (54 atoms, 3×3×3 k-mesh): from 16 s (5 steps) to 63 s (9 steps) on 16 vCPUs, summing to 9.9 min.", "Together these used 7.9 vCPU-hours.", "Its runs, timed or not, include those on the perfect crystal, but not any shared ones behind its elements' energies and its competing phases."]}}